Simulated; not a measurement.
{"formula": "NH4Cl", "space_group": "P6_3mc", "property": "effective masses", "method": {"name": "r²SCAN+rVV10 without spin–orbit coupling or phonons, as the bare bands' conductivity masses, averaged over each edge's carriers at 300 K", "program": "The DFT code and BoltzTraP2 26.3.1"}, "notes": ["A carrier's mass is the harmonic mean over directions.", "The distance to the next band is the least at one k-point, among the states within 0.1 eV of the edge.", "Values are capped at 50 mₑ. A heavier mass is only rough, and the interpolation's noise can make it far too light.", "The remaining notes are on the crystal's structure and ground state.", "In a crystal of molecules, the gap in r²SCAN+rVV10 was typically 35 to 45% narrower than by G₀W₀ in our tests."], "caution": "Some of these results are doubtful; see the notes after them.", "values": {"electron_mass_mₑ": 0.57, "electron_density_of_states_mass_mₑ": 0.57, "effective_density_of_conduction_states_at_300_K_per_cm3": 1.1e+19, "conduction_bottom_at": "Γ", "distance_to_the_next_conduction_band_eV": 1.82, "hole_mass_mₑ": 41, "hole_masses_by_direction_mₑ": {"in the ab plane": 35, "along c": "over 50"}, "hole_density_of_states_mass_mₑ": 41, "effective_density_of_valence_states_at_300_K_per_cm3": 6.7e+21, "valence_top_at": "M", "distance_to_the_next_valence_band_eV": 0.0}, "structure": {"cell": {"a": 5.281, "c": 8.181}, "sites": [["N", "2b", "1/3", "2/3", 0], ["H", "2b", "1/3", "2/3", 0.1266], ["H", "6c", 0.4402, 0.5598, 0.9587], ["Cl", "2b", "1/3", "2/3", 0.3882]], "relaxed_in": "r²SCAN+rVV10", "starting_structure": "a calculated one from the Open Quantum Materials Database"}, "ground_state": {"method": "r²SCAN+rVV10", "program": "dft", "energy_above_hull_meV_per_atom": 40, "magnetic_order": "none"}, "notes_on_the_results": {"notes": ["Holes, whose edge lies at M: 34.8 mₑ in the ab plane and 62 along c, with a harmonic mean of 40.8. Their density-of-states mass, with all bands and valleys, is 41.4 mₑ. At the edge's own wavevector, the next band lies 0.03 eV lower. Among the states within 0.1 eV of the edge, that vertical distance falls to zero.", "The remaining notes are on the crystal's structure and ground state.", "The crystal lies 40 meV per atom above another structure of this formula, one from the Materials Project in space group P-43m."], "on_the_method": {"known_error": "We have no test on crystals of molecules or on bands as narrow as its holes', whose masses depend strongly on the functional, and whose real carriers often hop as small polarons."}}, "run_times": {"this_property": ["r²SCAN+rVV10 single point with band energies, 2 runs (12 atoms, 75 k-points): 9 s (bands at 30 k-points) and 11 s (bands at 28 k-points) on 4 vCPUs (Intel Xeon).", "r²SCAN+rVV10 single point with band energies, 3 runs (12 atoms, 75 k-points): from 9 s to 13 s (both of those: bands at 320 k-points) on 16 vCPUs (Intel Xeon), summing to 32 s.", "BoltzTraP2, band interpolation and Boltzmann transport (12 atoms, 7 bands, 81 irreducible k-points): 5 s on 4 vCPUs (AMD EPYC).", "Together these used 10 vCPU-minutes."]}}